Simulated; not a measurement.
{"formula": "Mg3TcN4", "space_group": "Pmn2_1", "property": "relaxed structure and formation energy", "method": {"name": "r²SCAN", "program": "dft", "known_error": "On compounds other than oxides and halides in our tests, it missed measured formation enthalpies by 0.06 eV per atom and volumes by 1.6% on average. Its competing phases and elements may have used any of our builds. Put on one zero, their energies agreed within 0.13 meV per atom in nine of ten, but about one magnetic run in fifty ended in another state."}, "notes": ["A learned potential took the relaxation's first steps, and DFT finished it. No distortion of lower symmetry was looked for, except any that an order of spins or orbitals brings, so the crystal may be unstable against one.", "The hull is built from a list of measured and predicted phases of these elements, in the same method. Most of those were relaxed by a learned potential and then loosely by DFT, which in a few left the potential's cell as it was.", "In our tests the cohesive energies of 22 transition metals missed by 0.4 eV per atom on average, and a compound carries its elements' errors in proportion.", "The density takes Tc's mass number as 98.", "A label such as Mg1 counts that element's sites, in the structure's order.", "The formation energy is relative to hcp Mg, hcp Tc and N₂ molecules.", "Our list of phases has no other structure of this formula, so none was compared.", "Technetium has no stable isotope, so this crystal is radioactive.", "r²SCAN can give a metal moments that are too large, or that the real one lacks, and can choose the wrong order."], "caution": "Some of these results are doubtful; see the notes after them.", "structure": {"cell": {"a": 6.708, "b": 5.8, "c": 5.246}, "sites": [["Mg", "2a", 0, 0.1566, 0], ["Mg", "4b", 0.2475, 0.3322, 0.4992], ["Tc", "2a", 0, 0.8289, 0.4916], ["N", "2a", 0, 0.1342, 0.5974], ["N", "2a", 0, 0.8218, 0.1404], ["N", "4b", 0.2304, 0.6801, 0.5981]], "relaxed_in": "r²SCAN", "before_relaxation": {"source": "a calculated one from the Open Quantum Materials Database", "space_group": "Pmn2_1", "cell": {"a": 6.696, "b": 5.806, "c": 5.269}, "sites": [["Mg", "2a", 0, 0.158, 0], ["Mg", "4b", 0.248, 0.3313, 0.4992], ["Tc", "2a", 0, 0.8295, 0.4926], ["N", "2a", 0, 0.1362, 0.5995], ["N", "2a", 0, 0.8243, 0.1397], ["N", "4b", 0.2317, 0.6773, 0.6006]]}}, "values": {"formation_energy_eV_per_atom": -0.723, "energy_above_hull_meV_per_atom": 3, "cohesive_energy_eV_per_atom": 4.54, "band_gap_eV": 0.0, "states_at_fermi_level_per_eV_per_atom": 0.3, "unenhanced_sommerfeld_coefficient_mJ_per_K2_per_mol_of_atoms": 0.71, "density_g_per_cm3": 3.69, "volume_Å3_per_atom": 12.76, "magnetic_order": "ferromagnetic", "kind_of_order_is_decided_in_this_method": true, "net_moment_μB_per_formula_unit": 1.0, "dimensions_of_bonding": 3, "is_polar": true, "nearest_neighbours_Å": {"Tc–N": 1.84, "Mg–N": 2.05}, "neighbours": {"Mg1": "4 N (1 at 2.08, 2 at 2.11 and 1 at 2.12 Å) [MgN₄ tetrahedron, angles 106 to 118°]", "Mg2": "4 N at 2.05 to 2.11 Å [MgN₄ tetrahedron, angles 106 to 115°]", "Tc": "4 N (1 at 1.84 and 3 at 1.86 Å) [TcN₄ tetrahedron]", "N1": "1 Tc at 1.86 Å and 3 Mg (2 at 2.08 and 1 at 2.12 Å)", "N2": "1 Tc at 1.84 Å and 3 Mg (2 at 2.05 and 1 at 2.08 Å)", "N3": "1 Tc at 1.86 Å and 3 Mg (1 at 2.09 and 2 at 2.11 Å)"}, "shortest_distances_of_other_pairs_Å": {"Mg–Tc": 3.2, "Mg–Mg": 3.26}, "lowest_mixture_of_other_formulas": [{"formula": "Mg2TcN3", "space_group": "P-1", "share_of_atoms": 0.75, "formation_energy_eV_per_atom": -0.711, "structure_is_by_analogy": true}, {"formula": "Mg3N2", "space_group": "Ia-3", "share_of_atoms": 0.208, "formation_energy_eV_per_atom": -0.922, "structure_is_from": "the Materials Project"}, {"formula": "N2", "space_group": "Pa-3", "share_of_atoms": 0.042, "formation_energy_eV_per_atom": -0.016, "structure_is_from": "the Materials Project"}], "energy_above_that_mixture_meV_per_atom": 3}, "notes_on_the_results": {"notes": ["The states at the Fermi level are averaged over about 0.1 eV. Its bands overlap so little that this average may be what gives it most of them, so they and the Sommerfeld coefficient are only rough.", "Through its 4 N, each Mg shares corners with 8 Mg (Mg–N–Mg 101 to 111°) and 4 Tc. Through its 4 N, Tc shares corners with 12 Mg.", "The relaxed crystal is itself among the listed phases, one from OQMD.", "Any gap is under 0.05 eV, as the valence and conduction bands touch or nearly do."]}, "run_times": {"relaxation_and_ground_state": ["The learned potential PET-MAD, first guess at the structure, which DFT may not use (16 atoms): 10 s on 4 vCPUs (Intel Xeon).", "r²SCAN single point, 4 runs (16 atoms): from 14 s (240 k-points, light settings) to 5.2 min (512 k-points, spin-polarised) on 4 vCPUs, summing to 7.0 min.", "r²SCAN single point, 18 runs (spin-polarised): from 9 s (16 atoms, 240 k-points, light settings) to 2.0 min (64 atoms, 128 k-points) on 16 vCPUs (AMD EPYC), summing to 9.3 min.", "r²SCAN relaxation (16 atoms, 200 k-points, spin-polarised, 5 steps): 41 s on 4 vCPUs (AMD EPYC 9R45).", "r²SCAN relaxation, 3 runs (spin-polarised): from 58 s (32 atoms, 96 k-points, 6 steps) to 69 s (64 atoms, 32 k-points, 4 steps) on 16 vCPUs, summing to 3.1 min.", "r²SCAN single point with band energies, 3 runs (16 atoms, 512 k-points, spin-polarised): from 57 s (bands at 10 k-points) to 2.6 min (bands at 210 k-points) on 4 vCPUs, summing to 6.0 min.", "Together these used 4.2 vCPU-hours."]}}